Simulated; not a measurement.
{"formula": "DyAuPb", "space_group": "F-43m", "property": "plasma frequency and Fermi velocity", "method": {"name": "r²SCAN", "program": "Our DFT code and BoltzTraP2 26.3.1", "known_error": "In our tests on 28 metals, its plasma frequencies missed the measured ones by 13% in the median and were mostly too high, most of all in the magnets Fe and FeSn, at 1.7 and 2.6 times the measured."}, "notes": ["BoltzTraP2 interpolated the bands from 1440 irreducible k-points. The sums over the Fermi surface are at 300 K, without spin–orbit coupling. The plasma frequency is Drude's, unscreened. All electrons are taken to have one mean free path λ, which isn't calculated. Correlations that make electrons heavier are left out.", "The remaining notes are on the crystal's structure and ground state.", "Dy is calculated as trivalent, with its 4f electrons held in the core, so their moment and levels are left out. Its PAW file is pslibrary's, regenerated with an added f projector that was set by agreement with VASP.", "The ground state's values with spin–orbit coupling are our DFT code's without it, plus the changes that VASP finds in r²SCAN, since our DFT code can't add it with our PAW files that hold 4f electrons in the core."], "caution": "Some of these results are doubtful; see the notes after them.", "structure": {"cell": {"a": 6.775}, "sites": [["Dy", "4a", 0, 0, 0], ["Au", "4c", 0.25, 0.25, 0.25], ["Pb", "4b", 0.5, 0.5, 0.5]], "relaxed_in": "r²SCAN", "starting_structure": "a measured one from the Crystallography Open Database"}, "values": {"plasma_frequency_eV": 0.31, "rms_fermi_velocity_1e5_m_per_s": 2.24, "resistivity_times_mean_free_path_1e-16_ohm_m2": null}, "ground_state": {"method": "r²SCAN", "program": "our DFT code", "energy_above_hull_meV_per_atom": 0, "magnetic_order_without_4f_moments": "none"}, "notes_on_the_results": {"notes": ["On their own k-mesh, these sums have 0.019 states per eV and atom at the Fermi level.", "The resistivity times λ is 1300 × 10⁻¹⁶ Ω m² in all directions. A product of over 999 isn't given as a value, since it is only rough, and the k-mesh's noise can make it far too low.", "In this method it has few carriers, whose number rests on a slight overlap of the bands, so these figures are only rough.", "The remaining notes are on the crystal's structure and ground state.", "The ground state's bands, in r²SCAN, touch or overlap only slightly, and that functional can close a real gap."]}, "run_times": {"this_property": ["Our DFT code, r²SCAN single point with band energies, 8 runs (3 atoms, 8×8×8 k-mesh): from 6 s (bands at 45 k-points) to 16 s (bands at 320 k-points) on 4 vCPUs (AMD EPYC), summing to 95 s.", "Our DFT code, r²SCAN single point with band energies (3 atoms, 8×8×8 k-mesh, bands at 1,440 k-points): 15 s on 16 vCPUs (AMD EPYC).", "BoltzTraP2, band interpolation and Boltzmann transport, 5 runs (3 atoms, 4 bands): from 5 s (104 irreducible k-points) to 30 s (1,440 irreducible k-points) on 4 vCPUs (AMD EPYC), summing to 57 s.", "Together these used 14 vCPU-minutes."]}}